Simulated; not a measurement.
{"formula": "Cr2S3", "space_group": "R-3", "property": "lattice thermal conductivity", "of": {"temperature_K": 600}, "method": {"name": "the phonons' Boltzmann equation with three-phonon, four-phonon and isotope scattering but none by spins, and wave-like tunnelling between branches, on forces from r²SCAN", "program": "The DFT code, phono3py 4.13 and FourPhonon 1.3, with our own scripts for the force constants", "known_error": "In our test of r²SCAN near 300 K on 44 crystals that are bonded in three dimensions, it lay typically 13% above single crystals' measured values and 50% above polycrystals', and one in ten was off by a factor of 2. None of those was a metal or a magnet, or held hydrogen."}, "notes": ["The conductivity is a mean over directions, for the perfect lattice as it is at 0 K, whether or not that survives to this temperature.", "The force constants were fitted to the forces in 142 randomly displaced supercells, with Born charges found by perturbation theory with PBEsol+U, on the crystal as relaxed in that, with a U of 2.8 eV on Cr.", "The forces are those of the ferrimagnetic state that was calculated, at 0 K. Heat that the spins carry is left out, and so is their scattering of phonons. That scattering would lower the lattice's part, above all where the spins are disordered. In our test at 300 K, MnF₂, MnO and MnTe, and NiO and Fe₂O₃ with a U, came out at 0.7 to 1.4 times their measured conductivities, but Cr₂O₃ at 3.4 times.", "The strongest bonds set the cubic forces' share, which says little of a loosely held atom.", "The carriers' medians are weighted by the heat that each mode carries, and that of the free path needn't be the product of the other two. These medians follow whichever modes still carry the heat, so more scattering can raise them.", "Branches are counted from the lowest at each wavevector.", "The phonons' mesh has 1,089 wavevectors, and a listed mode's share of the heat is that of all its equivalent wavevectors together. The modes nearest Γ also stand for the longer waves that the mesh misses, so their shares, and those of the lowest frequencies, depend on the mesh.", "Tunnelling between branches is in the conductivity, and is left out of the shares of the heat and of the medians.", "The grains' walls are taken to scatter every phonon. The values by axis within one grain have the bulk crystal's tunnelling.", "An element's sites are numbered in the order in which the structure lists them.", "The heat capacity and the diffusivity too are the vibrations' alone.", "Wavevectors q are in the reciprocal axes of the conventional cell.", "The remaining notes are on the crystal's structure and ground state.", "r²SCAN can choose the wrong magnetic order, or give one to a crystal that really has none."], "caution": "The crystal's structure or ground state is in some doubt; see the notes after the results.", "structure": {"cell": {"a": 5.958, "c": 16.806}, "sites": [["Cr", "3a", 0, 0, 0], ["Cr", "3b", 0, 0, 0.5], ["Cr", "6c", 0, 0, 0.1735], ["S", "18f", 0.0058, 0.3247, 0.0867]], "relaxed_in": "r²SCAN", "starting_structure": "a calculated one from the Materials Project"}, "values": {"conductivity_W_per_m_K": 7.1, "conductivity_by_axis_W_per_m_K": {"a": 7.7, "b": 7.7, "c": 5.8}, "isotopically_pure_conductivity_W_per_m_K": 7.1, "conductivity_in_100_nm_grains_W_per_m_K": 4.9, "conductivity_by_axis_within_one_100_nm_grain_W_per_m_K": {"a": 5.4, "b": 5.4, "c": 3.7}, "frequency_below_which_heat_is_carried_in_100_nm_grains_cm-1": {"50%": 92, "90%": 178}, "percent_of_heat_by_the_lowest_three_branches_in_100_nm_grains": 80, "lattice_thermal_diffusivity_mm2_per_s": 3.1, "isochoric_heat_capacity_MJ_per_m3_K": 2.32, "heat_carriers": {"median_free_path_nm": 36, "median_speed_km_per_s": 3.3, "median_lifetime_ps": 11, "percent_of_heat_capacity_that_carries_half_the_heat": 1.4}, "frequency_below_which_heat_is_carried_cm-1": {"50%": 79, "90%": 158}, "percent_of_heat_by_frequency_cm-1": {"0 to 40": 18, "40 to 60": 14, "60 to 80": 19, "80 to 100": 20, "100 to 120": 12, "120 to 140": 4, "140 to 160": 3, "160 to 180": 3, "180 to 200": 2, "over 200": 5}, "percent_of_heat_by_branch": {"1": 33, "2": 23, "3": 29, "4": 2, "5": 2, "6": 1, "7 to 30": 9}, "modes_that_carry_the_most_heat": [{"branch": 3, "at": "q = (1/11, 0, 0)", "equivalent_wavevectors": 6, "frequency_cm-1": 36, "speed_km_per_s": 6.1, "lifetime_ps": 42, "percent_of_heat": 4.9}, {"branch": 1, "at": "q = (1/11, 0, 1/3)", "equivalent_wavevectors": 6, "frequency_cm-1": 30, "speed_km_per_s": 3.4, "lifetime_ps": 80, "percent_of_heat": 2.8}, {"branch": 1, "at": "q = (0, 1/11, 1/3)", "equivalent_wavevectors": 6, "frequency_cm-1": 30, "speed_km_per_s": 3.4, "lifetime_ps": 77, "percent_of_heat": 2.7}, {"branch": 3, "at": "q = (0, 0, 1/3)", "equivalent_wavevectors": 2, "frequency_cm-1": 37, "speed_km_per_s": 5.5, "lifetime_ps": 48, "percent_of_heat": 2.0}, {"branch": 3, "at": "q = (1/11, 1/11, 0)", "equivalent_wavevectors": 6, "frequency_cm-1": 62, "speed_km_per_s": 5.9, "lifetime_ps": 21, "percent_of_heat": 1.9}, {"branch": 1, "at": "q = (1/11, 0, 0)", "equivalent_wavevectors": 6, "frequency_cm-1": 22, "speed_km_per_s": 3.7, "lifetime_ps": 43, "percent_of_heat": 1.8}, {"branch": 3, "at": "q = (2/11, 0, 0)", "equivalent_wavevectors": 6, "frequency_cm-1": 71, "speed_km_per_s": 5.6, "lifetime_ps": 19, "percent_of_heat": 1.5}, {"branch": 3, "at": "q = (1/11, 0, 1/3)", "equivalent_wavevectors": 6, "frequency_cm-1": 54, "speed_km_per_s": 5.8, "lifetime_ps": 13, "percent_of_heat": 1.4}], "heat_capacity_weighted_anharmonic_linewidth_percent_of_frequency": 1.3, "cubic_forces_at_classical_thermal_displacements_percent_of_harmonic": 23, "four_phonon_percent_of_heat_carrying_phonons_scattering": 7, "tunnelling_percent_of_conductivity": 3}, "ground_state": {"method": "r²SCAN", "program": "dft", "energy_above_hull_meV_per_atom": 0, "magnetic_order": "ferrimagnetic", "kind_of_order_is_decided_in_this_method": false}, "notes_on_the_results": {"notes": ["The conductivity would be 8% higher without four-phonon scattering, and unchanged in the relaxation-time approximation.", "Our own correction for the longest sound waves, which phono3py's mesh samples poorly, gives 9% of the conductivity.", "Tunnelling isn't calculated again for the mean values without four-phonon scattering, with one isotope of each element and in grains, but is held at 0.23 W/(m K).", "By the fitted force constants, the lowest optical mode at Γ is 160 cm⁻¹, with 72% of its kinetic energy on Cr (31% on Cr2 and 21% on Cr3) and 28% on S; and the lowest mode of the waves that double the cell, at q = (0, 0, 3/2), is 83 cm⁻¹, moving the atoms mostly perpendicular to c, with 51% of its kinetic energy on Cr (37% on Cr3 and 14% on Cr2) and 49% on S.", "A separate calculation of its harmonic spectrum, by frozen waves, found no imaginary mode at its own wavevectors.", "The remaining notes are on the crystal's structure and ground state.", "The magnetic order is undecided, since the runs disagree on how the lowest states rank. Its opposed Cr moments are equal, as in an antiferromagnet, and it counts as ferrimagnetic only because no symmetry relates their sites.", "Against the structure on which the magnetic orders were first compared, the lowest one's relaxation strains the crystal by up to 1.0% and shifts atoms by up to 0.08 Å.", "Without a U, the gap in r²SCAN of a compound with moments on an open d shell can be several times too narrow."]}, "run_times": {"this_property": ["Drawing of randomly displaced supercells: 2 s on 4 vCPUs (AMD EPYC).", "r²SCAN single point, 146 runs (spin-polarised): from 10 s (30 atoms, 9 k-points) to 33 s (50 atoms, 16 k-points) on 16 vCPUs, summing to 43 min.", "PBEsol+U single point, 14 runs (10 atoms, spin-polarised): from 6 s (4×4×4 k-mesh) to 23 s (400 k-points) on 4 vCPUs (AMD EPYC), summing to 3.5 min.", "PBEsol+U search for the lowest filling of the orbitals, 2 runs (10 atoms, 16 k-points, spin-polarised, light settings): 3 to 4 s each on 4 vCPUs (AMD EPYC).", "PBEsol+U relaxation (10 atoms, 100 k-points, spin-polarised, 5 steps): 6 s on 16 vCPUs (AMD EPYC).", "PBEsol+U single point with band energies (10 atoms, 245 k-points, bands at 146 k-points, spin-polarised): 13 s on 16 vCPUs (AMD EPYC).", "PBEsol+U single point with band energies (10 atoms, 245 k-points, bands at 3 k-points, spin-polarised): 16 s on 4 vCPUs (AMD EPYC).", "PBEsol+U DFPT permittivity and Born charges with their ground state (10 atoms, 245 k-points, 2,016-point non-uniform k-mesh for the field's response in a reduced basis, spin-polarised): 13 min on 32 vCPUs (Intel Xeon).", "phono3py and FourPhonon, phonon Boltzmann transport with three-phonon scattering and randomly sampled four-phonon processes, after a fit of force constants to given forces (10 atoms, 1,089 three-phonon q-points): 3.8 min on 16 vCPUs (Intel Xeon).", "Together these used 20 vCPU-hours."]}}